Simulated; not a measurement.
{"formula": "YbMnF6", "space_group": "P-1", "property": "relaxed structure and formation energy", "method": {"name": "r²SCAN+U (U = 1.7 eV on Mn)", "program": "our DFT code", "known_error": "On oxides and halides with a U in our tests, it missed measured formation enthalpies by 0.03 eV per atom and volumes by 1% on average."}, "notes": ["A learned potential took the relaxation's first steps, and DFT finished it. No distortion of lower symmetry was looked for, except any that an order of spins or orbitals brings, so the crystal may be unstable against one.", "The values with spin–orbit coupling rest on a further run, with no atom moved and the spins started along c. All the others leave it out. In our tests on six compounds, our DFT code and VASP differed by 0.01 eV per atom on average in the coupling's effect on the formation energy.", "The hull is built from a list of measured and predicted phases of these elements, in the same method. Most of those were relaxed by a learned potential and then loosely by DFT, which in a few left the potential's cell as it was.", "The energies of the metals with a U, and of O₂, F₂ and Cl₂, each have a shift that is fitted to measured formation enthalpies.", "In our tests on fluorides of Cr and Co, the method favoured the metal's higher valence by about 0.2 eV per metal atom, which bears on the energy above the hull.", "A label such as F1 counts that element's sites, in the structure's order.", "The formation energy is relative to fcc Yb, Mn's fitted energy and F₂'s fitted energy.", "r²SCAN binds trivalent Yb too weakly, by about 0.6 eV for each Yb atom beyond its usual error, and divalent YbCl₂ by 0.4, in our tests against measurement. It also puts Yb's filled 4f levels too high, which narrows the gap of a compound of divalent Yb or closes it.", "Beside the open 4f shell of trivalent Ce, Eu or Yb, the gap in r²SCAN+U usually opens at the 4f levels, and was 4 to 8 times too narrow in our tests on five oxides.", "r²SCAN+U can choose the wrong magnetic order, or give one to a crystal that really has none.", "With a U, an order of the d orbitals can distort a crystal far more than it really does."], "caution": "Some of these results are doubtful; see the notes after them.", "values": {"formation_energy_eV_per_atom": -3.405, "energy_above_hull_meV_per_atom": 51, "band_gap_eV": 0.6, "gap_is_direct": false, "least_direct_gap_eV": 0.68, "density_g_per_cm3": 4.71, "volume_Å3_per_atom": 15.08, "magnetic_order": "ferrimagnetic", "kind_of_order_is_decided_in_this_method": true, "net_moment_μB_per_formula_unit": 3.0, "formation_energy_with_spin_orbit_eV_per_atom": -3.419, "band_gap_with_spin_orbit_eV": 0.56, "dimensions_of_bonding": 3, "is_polar": false, "nearest_neighbours_Å": {"Mn–F": 1.87, "Yb–F": 2.1}, "neighbours": {"Yb": "6 F (2 at 2.10, 2 at 2.17 and 2 at 2.18 Å) [YbF₆ octahedron]", "Mn": "6 F (4 at 1.87 and 2 at 2.05 Å) [MnF₆ octahedron, uneven bonds]", "F1": "1 Mn at 2.05 Å and 1 Yb at 2.10 Å", "F2": "1 Mn at 1.87 Å and 1 Yb at 2.18 Å", "F3": "1 Mn at 1.87 Å and 1 Yb at 2.17 Å"}, "shortest_distances_of_other_pairs_Å": {"Yb–Mn": 3.88}, "lowest_mixture_of_other_formulas": [{"formula": "MnF3", "space_group": "C2/c", "share_of_atoms": 0.5, "formation_energy_eV_per_atom": -2.774, "structure_is_from": "the Materials Project"}, {"formula": "YbF3", "space_group": "Pnma", "share_of_atoms": 0.5, "formation_energy_eV_per_atom": -4.139, "structure_is_from": "the Materials Project"}], "energy_above_that_mixture_meV_per_atom": 51}, "structure": {"cell": {"a": 5.372, "b": 5.413, "c": 5.623, "alpha": 61.79, "beta": 89.88, "gamma": 61.13}, "sites": [["Yb", "1a", 0, 0, 0], ["Mn", "1f", 0.5, 0, 0.5], ["F", "2i", 0.152, 0.4917, 0.2531], ["F", "2i", 0.2665, 0.9007, 0.7264], ["F", "2i", 0.369, 0.9069, 0.2641]], "relaxed_in": "r²SCAN+U (U = 1.7 eV on Mn)", "before_relaxation": {"source": "a guess, made by putting other elements into another crystal's structure, and relaxing or resizing it with learned potentials", "space_group": "R-3", "cell": {"a": 5.49, "c": 14.392}, "sites": [["Yb", "3a", 0, 0, 0], ["Mn", "3b", 0, 0, 0.5], ["F", "18f", 0.0182, 0.4326, 0.2451]]}}, "notes_on_the_results": {"notes": ["The crystal's relaxation began in space group R-3 with 8 atoms in the primitive cell, and didn't keep that symmetry.", "Through its 6 F, Yb shares corners with 6 Mn. Through its 6 F, Mn shares corners with 6 Yb.", "No other structure of this formula was found to lie lower.", "Occupations of the d shells' natural orbitals, out of 1 for each spin, with U = 1.7 eV on Mn: Mn, majority 0.99 × 3, 0.96, 0.34 and minority 0.20, 0.14, 0.08, 0.06 × 2.", "The electrons with a U may settle in several states, and this is the lowest that a search found in this cell. The orbitals with a U have less symmetry than the starting structure, and the atoms were free to follow.", "The band gap is indirect, from the zone-boundary point k = (0.5, 0, 0) to the zone-boundary point k = (0, 0.5, 0). Both edges of the gap belong to the majority spin. The least direct gap within one spin lies at the zone-boundary point k = (0.5, 0, 0). Here k is in the reciprocal axes of the conventional cell."]}, "run_times": {"relaxation_and_ground_state": ["The learned potential PET-OMat, first guess at the structure, which DFT may not use (8 atoms): 15 s on 4 vCPUs (AMD EPYC).", "Our DFT code, r²SCAN+U single point, 16 runs (8 atoms, spin-polarised): from 15 s (48 k-points, light settings) to 3.9 min (144 k-points, light settings) on 4 vCPUs (AMD EPYC), summing to 19 min.", "Our DFT code, r²SCAN+U single point, 18 runs (spin-polarised): from 28 s (16 atoms, 72 k-points, light settings) to 16 min (16 atoms, 168 k-points) on 16 vCPUs, summing to 63 min.", "Our DFT code, r²SCAN+U search for the lowest filling of the orbitals, 3 runs (8 atoms, spin-polarised, light settings): from 17 s (3×3×3 k-mesh) to 96 s (25 k-points) on 4 vCPUs (AMD EPYC), summing to 2.7 min.", "Our DFT code, r²SCAN+U single point, with its SCF unconverged (8 atoms, 4×4×4 k-mesh, spin-polarised): 54 s on 4 vCPUs (AMD EPYC).", "Our DFT code, r²SCAN+U single point, with its SCF unconverged (16 atoms, 196 k-points, spin-polarised): 4.9 min on 16 vCPUs (Intel Xeon).", "Our DFT code, r²SCAN+U relaxation, with its SCF unconverged, 4 runs (spin-polarised): from 36 s (8 atoms, 180 k-points) to 4.8 min (16 atoms, 168 k-points) on 16 vCPUs, summing to 7.8 min.", "Our DFT code, r²SCAN+U relaxation, 11 runs (spin-polarised): from 68 s (8 atoms, 180 k-points, 2 steps) to 59 min (16 atoms, 80 k-points, 26 steps) on 16 vCPUs, summing to 2.9 h.", "Our DFT code, r²SCAN+U relaxation (16 atoms, 168 k-points, spin-polarised, 37 steps): 2.2 h on 32 vCPUs (Intel Xeon).", "Our DFT code, r²SCAN+U single point with band energies, 2 runs (8 atoms, 392 k-points, spin-polarised): 70 s (bands at 506 k-points) and 6.7 min (bands at 14 k-points) on 16 vCPUs.", "Our DFT code, r²SCAN+U single point with band energies (8 atoms, 120 k-points, bands at 20 k-points, spin-polarised): 78 s on 4 vCPUs (AMD EPYC).", "Our DFT code, r²SCAN+U+SOC single point with band energies (8 atoms, 120 k-points, bands at 20 k-points): 4.1 min on 16 vCPUs (AMD EPYC).", "Together these used 140 vCPU-hours."]}}